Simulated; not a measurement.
{"formula": "ZrRuTe", "space_group": "F-43m", "property": "lattice thermal conductivity", "of": {"temperature_K": 300}, "method": {"name": "the phonons' Boltzmann equation with three-phonon, four-phonon and isotope scattering, and wave-like tunnelling between branches, on forces from r²SCAN", "program": "The DFT code, phono3py 4.13 and FourPhonon 1.3, with our own scripts for the force constants", "known_error": "In our test of r²SCAN near 300 K on 44 crystals that are bonded in three dimensions, it lay typically 13% above single crystals' measured values and 50% above polycrystals', and one in ten was off by a factor of 2."}, "notes": ["The conductivity is a mean over directions, for the perfect lattice as it is at 0 K, whether or not that survives to this temperature.", "The force constants were fitted to the forces in 78 randomly displaced supercells, with Born charges found by perturbation theory with r²SCAN.", "The strongest bonds set the cubic forces' share, which says little of a loosely held atom.", "The carriers' medians are weighted by the heat that each mode carries, and that of the free path needn't be the product of the other two. These medians follow whichever modes still carry the heat, so more scattering can raise them.", "Branches are counted from the lowest at each wavevector.", "The phonons' mesh has 4,913 wavevectors, and a listed mode's share of the heat is that of all its equivalent wavevectors together. The modes nearest Γ also stand for the longer waves that the mesh misses, so their shares, and those of the lowest frequencies, depend on the mesh.", "Tunnelling between branches is in the conductivity, and is left out of the shares of the heat and of the medians.", "The grains' walls are taken to scatter every phonon.", "The crystal is taken as perfectly ordered, and any mixing of its elements on one kind of site, as in a solid solution, would usually lower the conductivity, and greatly if their masses differ widely.", "Wavevectors q are in the reciprocal axes of the conventional cell.", "The values leave out spin–orbit coupling.", "The remaining notes are on the crystal's structure and ground state.", "The gap in r²SCAN is typically 20 to 30% too narrow, by our tests."], "structure": {"cell": {"a": 6.292}, "sites": [["Zr", "4a", 0, 0, 0], ["Ru", "4c", 0.25, 0.25, 0.25], ["Te", "4b", 0.5, 0.5, 0.5]], "relaxed_in": "r²SCAN", "starting_structure": "a calculated one from the Open Quantum Materials Database"}, "values": {"conductivity_W_per_m_K": 18, "isotopically_pure_conductivity_W_per_m_K": 20, "conductivity_in_100_nm_grains_W_per_m_K": 11, "frequency_below_which_heat_is_carried_in_100_nm_grains_cm-1": {"50%": 104, "90%": 170}, "percent_of_heat_by_the_lowest_three_branches_in_100_nm_grains": 83, "lattice_thermal_diffusivity_mm2_per_s": 9.8, "isochoric_heat_capacity_MJ_per_m3_K": 1.88, "heat_carriers": {"median_free_path_nm": 54, "median_speed_km_per_s": 2.7, "median_lifetime_ps": 15, "percent_of_heat_capacity_that_carries_half_the_heat": 4.0}, "frequency_below_which_heat_is_carried_cm-1": {"50%": 90, "90%": 161}, "percent_of_heat_by_frequency_cm-1": {"0 to 20": 6, "20 to 40": 12, "40 to 60": 11, "60 to 80": 14, "80 to 100": 14, "100 to 120": 17, "120 to 140": 10, "140 to 160": 6, "160 to 180": 5, "180 to 200": 3, "over 200": 3}, "percent_of_heat_by_branch": {"1": 24, "2": 28, "3": 36, "4": 5, "5": 2, "6": 3, "7 to 9": 3}, "modes_that_carry_the_most_heat": [{"branch": 3, "at": "q = (1/17, 1/17, 1/17)", "equivalent_wavevectors": 8, "frequency_cm-1": 28, "speed_km_per_s": 5.2, "lifetime_ps": 120, "percent_of_heat": 3.4}, {"branch": 3, "at": "q = (3/17, 1/17, 1/17)", "equivalent_wavevectors": 24, "frequency_cm-1": 54, "speed_km_per_s": 5.1, "lifetime_ps": 34, "percent_of_heat": 2.0}, {"branch": 1, "at": "q = (1/17, 1/17, 1/17)", "equivalent_wavevectors": 8, "frequency_cm-1": 15, "speed_km_per_s": 2.8, "lifetime_ps": 230, "percent_of_heat": 1.9}, {"branch": 2, "at": "q = (1/17, 1/17, 1/17)", "equivalent_wavevectors": 8, "frequency_cm-1": 15, "speed_km_per_s": 2.8, "lifetime_ps": 230, "percent_of_heat": 1.9}, {"branch": 3, "at": "q = (2/17, 2/17, 0)", "equivalent_wavevectors": 12, "frequency_cm-1": 46, "speed_km_per_s": 5.1, "lifetime_ps": 44, "percent_of_heat": 1.4}, {"branch": 3, "at": "q = (2/17, 0, 0)", "equivalent_wavevectors": 6, "frequency_cm-1": 33, "speed_km_per_s": 5.3, "lifetime_ps": 67, "percent_of_heat": 1.4}, {"branch": 1, "at": "q = (3/17, 1/17, 1/17)", "equivalent_wavevectors": 24, "frequency_cm-1": 29, "speed_km_per_s": 2.7, "lifetime_ps": 71, "percent_of_heat": 1.2}, {"branch": 3, "at": "q = (4/17, 2/17, 0)", "equivalent_wavevectors": 24, "frequency_cm-1": 72, "speed_km_per_s": 4.9, "lifetime_ps": 24, "percent_of_heat": 1.2}], "heat_capacity_weighted_anharmonic_linewidth_percent_of_frequency": 0.34, "cubic_forces_at_classical_thermal_displacements_percent_of_harmonic": 13, "four_phonon_percent_of_heat_carrying_phonons_scattering": 5, "tunnelling_percent_of_conductivity": 1}, "ground_state": {"method": "r²SCAN", "program": "dft", "energy_above_hull_meV_per_atom": 0, "magnetic_order": "none"}, "notes_on_the_results": {"notes": ["The conductivity would be 5% higher without four-phonon scattering, and 1% lower in the relaxation-time approximation.", "Our own correction for the longest sound waves, which phono3py's mesh samples poorly, gives 6% of the conductivity.", "By the fitted force constants, the lowest optical mode at Γ is 181 cm⁻¹, with 60% of its kinetic energy on Te, 23% on Zr and 17% on Ru; and the lowest mode of the waves that double the cell, at L, is 107 cm⁻¹, moving the atoms mostly across the wavevector, with 45% of its kinetic energy on Ru, 40% on Te and 15% on Zr. A mode can be low because its atoms are heavy, so these shares needn't show which atom is held most loosely.", "A separate calculation of its harmonic spectrum, by frozen waves, found no imaginary mode at its own wavevectors."]}, "run_times": {"this_property": ["Drawing of randomly displaced supercells: 1 s on 4 vCPUs (AMD EPYC).", "r²SCAN single point, 74 runs: from 15 s (18 atoms, 18 k-points) to 36 s (27 atoms, 18 k-points) on 4 vCPUs (AMD EPYC), summing to 30 min.", "r²SCAN single point, 8 runs (30 atoms): from 8 s (16 k-points) to 23 s (36 k-points) on 16 vCPUs (AMD EPYC), summing to 2.1 min.", "r²SCAN DFPT permittivity and Born charges with their ground state (3 atoms, 7×7×7 k-mesh, further k-points of its own for the field's response): 12 s on 4 vCPUs (AMD EPYC).", "phono3py and FourPhonon, phonon Boltzmann transport with three-phonon scattering and randomly sampled four-phonon processes, after a fit of force constants to given forces (3 atoms, 4,913 three-phonon q-points): 97 s on 16 vCPUs (AMD EPYC).", "Together these used 3.0 vCPU-hours."]}}